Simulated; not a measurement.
{"material": "amorphous As₂₆Ge₂₀Se₅₄", "nominal_atomic_percent": {"As": 26.0, "Ge": 20.0, "Se": 54.0}, "how_its_cells_were_made": "A learned potential (a NEP) cooled 6 melts of about 100 atoms (starting temperature 1200 K) at 0.7 K/ps, under 0.3 GPa, and another, PET-MAD, annealed them. VASP, in r²SCAN+rVV10 without spin, then relaxed each glass's atoms and volume at 0 K. The melts were cooled under a load, which was chosen to bring six trial glasses near their measured densities. So fast a quench leaves more disorder than a real glass has, and the composition may really crystallise or unmix.", "cells": 6, "density": {"method": "The volume that VASP's r²SCAN+rVV10 gave after the learned potential's quench.", "known_error": "It was about 4% under the measured density in 32 chalcogenide glasses and films.", "g_per_cm3": 4.29}, "thermal_conductivity": {"method": "Calculated by the harmonic theory of Allen and Feldman, in r²SCAN+rVV10 without spin, by our plane-wave PAW DFT code. That relaxed each cell's atoms again at its volume, to 0.003 eV/Å, and found its force constants by perturbation theory, at 300 eV and Γ. They were interpolated to 4×4×4 wavevectors, with the long-ranged forces of the Born charges. A mode's diffusivity sums its couplings to the others by the heat flux, and we gave that sum's delta function a Gaussian's standard deviation of 0.41 to 0.42 meV, which is four spacings of the lower half of the modes. The modes have Bose–Einstein statistics, and the structure is frozen at every temperature. Anharmonicity, the long free paths of sound waves, any electrons' heat and a film's interfaces are left out.", "known_error": "It usually reads low, and it failed its check on changes. For about 35 chalcogenide glasses and films at room temperature, it gave a median of about 0.75 of the measured value, and 0.6 to 1.15 for eight in ten. Most bulk selenides read about 0.7, as did Ge₂Sb₂Te₅, the best-measured film, while one laboratory's films and two Te-rich glasses mostly read high. It followed the changes among bulk Ge–Ga–Se glasses, but among like tellurides it did worse than assuming none. Other temperatures are unchecked, and many such glasses soften or crystallise below 600 K.", "numerical_tests": "In tests on about ten chalcogenide cells, another k-point moved the value at 300 K by up to 4%, and the recommended 500 eV by about 1% at most. Leaving out the Born charges' forces lowered it by 2 to 6%. VASP's force constants, with our own sum, gave 7% more in one cell. Twice the atoms moved GeSe₂'s by −1 ± 3%.", "at_300_k_w_per_m_k": 0.146, "its_standard_error_over_the_cells": 0.003, "by_cell_at_300_k_w_per_m_k": {"1": 0.146, "2": 0.136, "3": 0.157, "4": 0.149, "5": 0.143, "6": 0.143}, "thermal_diffusivity_at_300_k_mm2_per_s": 0.11, "by_temperature_w_per_m_k": {"100 K": 0.129, "150 K": 0.138, "200 K": 0.142, "250 K": 0.145, "300 K": 0.146, "400 K": 0.147, "500 K": 0.148, "600 K": 0.148}}, "minimum_thermal_conductivity": {"method": "Cahill and Pohl's formula, for comparison, with the speeds of sound from Voigt's averages of VASP's r²SCAN+rVV10 elastic constants. For those a learned potential proposed how the ions follow a strain.", "known_error": "It reads high. For about 35 chalcogenides, the value at 300 K was a median 1.3 times the measured one, and 1.1 to 2.1 for eight in ten. Such cells' Young's moduli average about 14% under the measured ones, so the speeds are probably a little low.", "longitudinal_and_transverse_speeds_km_per_s": [2.31, 1.28], "at_300_k_w_per_m_k": 0.28, "at_high_temperature_w_per_m_k": 0.28}, "thermodynamics": {"method": "Our harmonic sums over the same r²SCAN+rVV10 modes of our DFT code, at constant volume.", "known_error": "They weren't checked against measurements. They leave out anharmonicity, expansion, the glass transition and the configurational entropy.", "heat_capacity_j_per_g_k": {"100 K": 0.219, "150 K": 0.265, "200 K": 0.288, "250 K": 0.3, "300 K": 0.307, "400 K": 0.315, "500 K": 0.319, "600 K": 0.321}, "vibrational_entropy_at_300_k_j_per_k_and_mole_of_atoms": 39.9, "zero_point_energy_mev_per_atom": 28.0}, "vibrations": {"method": "Our sums over the same harmonic r²SCAN+rVV10 modes and Allen–Feldman diffusivities of our DFT code, with the cells pooled. A participation ratio is 1 where all atoms share a mode's energy equally.", "known_error": "They weren't checked against measurements. In four cells of various glasses, VASP's wavenumbers agreed within about 5 cm⁻¹ (root mean square). So small a cell describes the lowest band poorly, and overstates a localised mode's participation ratio.", "columns": ["per cent of the modes", "their mean diffusivity in mm²/s", "per cent of the conductivity at 300 K", "their mean participation ratio at Γ", "per cent of the infrared intensity at Γ, by the Born charges of every cell"], "by_wavenumber_per_cm": {"0 to 20": [2.3, 0.467, 10.5, 0.41, 0.1], "20 to 40": [7.8, 0.296, 22.1, 0.45, 0.5], "40 to 60": [9.4, 0.216, 19.3, 0.45, 1.0], "60 to 80": [10.3, 0.162, 15.9, 0.46, 1.9], "80 to 100": [10.2, 0.121, 11.6, 0.44, 3.0], "100 to 120": [8.5, 0.092, 7.3, 0.43, 2.5], "120 to 140": [5.5, 0.055, 2.8, 0.3, 2.2], "140 to 160": [2.5, 0.021, 0.5, 0.15, 2.2], "160 to 180": [1.2, 0.012, 0.1, 0.08, 2.7], "180 to 200": [5.3, 0.018, 0.9, 0.11, 5.9], "200 to 220": [5.2, 0.021, 1.0, 0.13, 12.1], "220 to 240": [7.1, 0.029, 1.8, 0.16, 19.2], "240 to 260": [8.9, 0.037, 2.8, 0.2, 19.1], "260 to 280": [7.4, 0.032, 2.0, 0.18, 12.0], "280 to 300": [5.6, 0.026, 1.2, 0.13, 9.3], "300 to 320": [2.7, 0.017, 0.4, 0.09, 5.9], "320 to 340": [0.1, 0.009, 0.0, 0.07, 0.4]}}, "dielectric_response": {"method": "Perturbation theory in r²SCAN+rVV10 by our DFT code, on one shifted k-point, with the ions' part from the harmonic modes at Γ. One soft mode can dominate that part in a cell, so these are medians over every cell.", "known_error": "These weren't checked against measurements, and defect levels in a quenched cell's gap can inflate them. In 99 chalcogenide cells the electronic constant was a median 6% above that of a method in VASP, and the static one 9%. In cells 3 and 6, the program warned that the k-points may be too few for this response.", "electronic_dielectric_constant": 7.66, "static_dielectric_constant": 10.2, "mean_born_charges_e": {"As": 0.87, "Ge": 2.26, "Se": -1.26}}, "run_times": ["r²SCAN+rVV10 relaxation, perturbation theory with a field and Allen–Feldman sums in our DFT code, 6 runs (100 atoms): 988 to 1,255 s each on 16 vCPUs (AMD EPYC)."]}